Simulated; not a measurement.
{"formula": "In0.75Mo0.25N", "space_group": "P6_3mc", "property": "random alloy", "of": {"alloy": "In1-xMoxN", "x": 0.25}, "method": {"name": "r²SCAN on a special quasirandom cell of 64 atoms, at 0 K and without the entropy of mixing", "program": "The DFT code, and icet 4.0 for the arrangement", "known_error": "We have no test on such alloys, and in our tests on eight alloys of two metals, the mixing energy missed the measured or fitted one by 17 meV per atom on average, and by 48 in Cu–Au."}, "notes": ["Those differ slightly, which adds to the error of any difference between the runs, and can by itself fail a check.", "In our tests on metals, r²SCAN made strong magnets' moments 14% too large on average, and gave moments to many that have no magnetic order, which can also shift a mixing energy.", "Without a U, r²SCAN's gap in a compound with moments on an open d shell can be several times too narrow, or missing.", "The distances are means over each shared site's 4 nearest atoms in the structure that is given, and leave out any bond that the cell has formed since.", "The formation energy is relative to tetragonal In, bcc Mo and N₂ molecules.", "Our list of phases has no other structure of this formula, so none was compared."], "caution": "Some of these results are doubtful; see the notes after them.", "values": {"mixing_energy_meV_per_atom": 128.6, "interaction_parameter_eV_per_shared_site": 1.372, "formation_energy_eV_per_atom": -0.001, "net_spin_moment_μB_per_atom": 0.07, "mean_sizes_of_spin_moments_in_atomic_spheres_μB": {"Mo": 0.27}, "density_g_per_cm3": 6.84, "volume_Å3_per_atom": 15.06, "volume_above_vegards_law_percent": 3.1, "mean_lengths_of_the_given_structures_bonds_Å": {"In–N": 2.23, "Mo–N": 2.02}}, "structure": {"cell": {"a": 3.468, "c": 5.789}, "sites": [[{"In": 0.75, "Mo": 0.25}, "2b", "1/3", "2/3", 0], ["N", "2b", "1/3", "2/3", 0.372]], "relaxed_in": "r²SCAN", "starting_structure": "one between the relaxed InN and MoN, both begun in the structure of InN, which is a measured one from the Crystallography Open Database"}, "ground_state": {"method": "r²SCAN", "program": "dft", "energy_above_hull_meV_per_atom": 232}, "notes_on_the_results": {"notes": ["The cell didn't keep the structure that is given, since its atoms moved up to 1.2 Å from their sites, so its values are those of a distorted form.", "The cell has no gap in r²SCAN, so HSE06 wasn't run.", "MoN keeps this space group, but differs much from InN in its atoms' places or its cell's shape, and the mixing energy and Vegard's law are taken from that form.", "Among measured and predicted phases the hull is of InN (P6_3mc), Mo5N6 (P6_3/mcm) and In, and lies 103 meV per atom below those end members.", "The mixing energy takes the end members on the cell's own k-points, and would be 128.7 meV per atom with them on their usual meshes. In our tests on small cells of metals, the k-points left errors of up to 4 meV per atom in the mixing energy.", "Neither end member was found to have moments, and the cell was started with parallel spins on Mo. Another cell, which was started without spin, gave a mixing energy of 128.6 meV per atom, at x = 0.25. No other start was tried, so a lower state may exist.", "Two Mo atoms in the cell lie only 2.63 Å apart, against 3.17 for the nearest two of In, so its values may be those of bonded pairs.", "The structure is the supercell's average, in InN's symmetry, and the atoms lie up to 1.22 Å from its sites. A learned potential took the relaxation's first steps, and DFT finished it."]}, "run_times": {"this_property": ["r²SCAN single point, 13 runs: from 3 s (4 atoms, 600 k-points, light settings) to 17 s (8 atoms, 432 k-points, spin-polarised, light settings) on 4 vCPUs (AMD EPYC), summing to 1.8 min.", "r²SCAN single point, 3 runs: from 11 s (4 atoms, 1,920 k-points) to 4.8 min (64 atoms, 120 k-points) on 16 vCPUs (AMD EPYC), summing to 5.2 min.", "r²SCAN relaxation, 6 runs (4 atoms): from 6 s (405 k-points, 5 steps) to 19 s (864 k-points, spin-polarised, 9 steps) on 4 vCPUs (AMD EPYC), summing to 79 s.", "r²SCAN relaxation, 4 runs: from 8 s (4 atoms, 4,332 k-points, 3 steps) to 8.1 min (64 atoms, 48 k-points, spin-polarised, 6 steps) on 16 vCPUs (AMD EPYC), summing to 12 min.", "r²SCAN single point with band energies, 3 runs (4 atoms): from 3 s (847 k-points, bands at 3 k-points) to 8 s (1,183 k-points, bands at 330 k-points) on 4 vCPUs (AMD EPYC), summing to 17 s.", "The learned potential PET-MAD, first guess at the structure, which DFT may not use (4 atoms): 13 s on 4 vCPUs (AMD EPYC).", "The learned potential PET-OMat, relaxations of the shaken end members, with the choice of their supercell (64 atoms): 37 s on 4 vCPUs (AMD EPYC).", "icet and the learned potential PET-OMat, search for a special quasirandom structure, and its relaxation to start DFT from (64 atoms): 59 s on 4 vCPUs (AMD EPYC).", "r²SCAN relaxation, unconverged, 8 runs (64 atoms, 48 k-points): from 5.0 min (7 steps) to 18 min (spin-polarised, 7 steps) on 16 vCPUs (AMD EPYC), summing to 96 min.", "r²SCAN single point (64 atoms, 120 k-points, spin-polarised): 1.7 h on 16 vCPUs (AMD EPYC).", "Together these used 58 vCPU-hours.", "Its runs, timed or not, include those on its pure end members."]}}